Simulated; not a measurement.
{"formula": "Ba2LaWO6", "space_group": "C2/m", "property": "lattice thermal conductivity", "of": {"temperature_K": 600}, "method": {"name": "the phonons' Boltzmann equation with three-phonon, four-phonon and isotope scattering but none by spins, and wave-like tunnelling between branches, on forces from r²SCAN+U", "program": "The DFT code, phono3py 4.13 and FourPhonon 1.3, with our own scripts for the force constants", "known_error": "Our test against measurement left out runs that failed such a check."}, "notes": ["The crystal is taken as perfectly ordered, and any mixing of its elements on one kind of site, as in a solid solution, would usually lower the conductivity, and greatly if their masses differ widely.", "An element's sites are numbered in the order in which the structure lists them.", "Wavevectors q are in the reciprocal axes of the conventional cell.", "The values leave out spin–orbit coupling.", "The remaining notes are on the crystal's structure and ground state.", "The gap in r²SCAN+U may be too narrow, but a U on Mo or W can also open a gap in a crystal that is really a metal.", "The magnetic orders were compared without spin–orbit coupling, which is strong on W, and can change which is lowest.", "r²SCAN+U can choose the wrong magnetic order, or give one to a crystal that really has none.", "A U can give moments to a compound with one d electron that really has none, as it does the metal SrVO₃, and VO₂, whose ions really pair."], "caution": "Some of these results are doubtful; see the notes after them.", "values": {"conductivity_W_per_m_K": null}, "structure": {"cell": {"a": 10.447, "b": 6.116, "c": 6.171, "beta": 125.48}, "sites": [["Ba", "4i", 0.2473, 0, 0.7378], ["La", "2a", 0, 0, 0], ["W", "2d", 0, 0.5, 0.5], ["O", "4i", 0.2801, 0, 0.2124], ["O", "8j", 0.038, 0.2669, 0.3101]], "relaxed_in": "r²SCAN+U (U = 3 eV on W)", "starting_structure": "a calculated one from the Alexandria database"}, "ground_state": {"method": "r²SCAN+U", "program": "dft", "energy_above_hull_meV_per_atom": 29, "magnetic_order": "antiferromagnetic"}, "notes_on_the_results": {"notes": ["Those differ slightly, which adds to the error of any difference between the runs, and can by itself fail a check.", "The conductivity isn't settled, since the fitted force constants miss the cubic forces by 31.7%, where the limit is 25%. That is a failure of the fit, which in a magnet or a metal can come of the electrons changing their state as the atoms move.", "Its phonons' widths are on average 11.3% of their frequencies, where we trust this perturbation theory only up to 8%. The solution itself came to 1.23 W/(m K), as a mean over directions. That and the figures below may be far off, and count as no values. In our tests, crystals that were too anharmonic mostly came out at 0.4 to 0.9 times their measured conductivities, but CuI at 4 times. The force constants were fitted to the forces in 70 randomly displaced supercells, with Born charges found by perturbation theory with PBEsol+U, on the crystal as relaxed in that, with a U of 6.2 eV on W.", "By direction, the solution came to 1.31 W/(m K) along a, 1.07 along b and 1.26 along c, and its principal values are 1.07, 1.26 and 1.35. The lowest lies along b.", "The forces are those of the antiferromagnetic state that was calculated, at 0 K. Its spins or orbitals then have less symmetry than the crystal, so the fit averages the force constants over their domains, and misses the harmonic forces by 2.2%. Heat that the spins carry is left out, and so is their scattering of phonons. That scattering would lower the lattice's part, above all where the spins are disordered. In our test at 300 K, MnF₂, MnO and MnTe, and NiO and Fe₂O₃ with a U, came out at 0.7 to 1.4 times their measured conductivities, but Cr₂O₃ at 3.4 times.", "The heat capacity is 2.47 MJ/(m³ K). In displacements as large as classical thermal motion's, the cubic forces are 25% of the harmonic ones. The strongest bonds set that figure, which says little of a loosely held atom. Over all the modes, most of which carry little heat, the phonons' widths are on average 11.3% of their frequencies. Four-phonon collisions make 20% of the scattering of those that carry the heat.", "Half of the heat is carried by phonons below 63 cm⁻¹, and nine tenths below 277, in a spectrum that reaches 779 and whose widest gap runs from 693 to 744. Half is carried by free paths of over 2.1 nm, in modes that hold 2.2% of the heat capacity. Half is carried by phonons that are faster than 2.1 km/s, and half by those that live longer than 1.1 ps. These medians follow whichever modes still carry the heat, so more scattering can raise them.", "By frequency, in steps of 50 cm⁻¹ from zero, the shares of the heat are 42, 25, 15, 5, 2, 2, 2, 2, 0 and 2%, with 3% above 500. By branch, counted from the lowest at each wavevector, the first 6 carry 13, 22, 23, 2, 2 and 3%, and the other 24 together 35%.", "These are the 8 modes with the largest shares of the heat on this mesh of 810 wavevectors, each with its number of equivalent wavevectors, its frequency, speed and lifetime, and their joint share: branch 3 at q = (1/5, 0, −1/9), ×2, 36 cm⁻¹, 5.2 km/s, 8.2 ps, 3.7%; branch 3 at q = (1/5, 0, 0), ×2, 43 cm⁻¹, 5.1 km/s, 5.8 ps, 2.7%; branch 3 at q = (0, 0, 1/9), ×2, 38 cm⁻¹, 5.1 km/s, 5.7 ps, 2.7%; branch 3 at q = (0, 1/9, 0), ×2, 31 cm⁻¹, 5.0 km/s, 6.1 ps, 2.3%; branch 2 at q = (1/5, 0, −1/9), ×2, 21 cm⁻¹, 3.3 km/s, 11 ps, 2.0%; branch 2 at q = (0, 0, 1/9), ×2, 21 cm⁻¹, 3.3 km/s, 9.5 ps, 1.8%; branch 2 at q = (1/5, 1/9, −1/9), ×4, 25 cm⁻¹, 2.7 km/s, 7.0 ps, 1.5%; branch 3 at q = (1/5, 1/9, 0), ×4, 47 cm⁻¹, 4.3 km/s, 2.5 ps, 1.3%. The modes nearest Γ also stand for the longer waves that the mesh misses, so their shares, and those of the lowest frequencies, depend on the mesh. The four-phonon rates are sampled at random, so the lifetime and share of a mode that is scattered mostly that way can be far off.", "It would be 17% higher without four-phonon scattering, the same with one isotope of each element, and the same by relaxation times, which treat every collision as resisting the flow. Tunnelling between modes gives 43% of it, or 0.53 W/(m K), which is left out of the shares of the heat above. Our own correction for the longest sound waves, which phono3py's mesh samples poorly, gives 7% of the conductivity. In grains of 100 nm, whose walls scatter every phonon, it is 1.17 W/(m K), or 95% as much. That includes 0.53 W/(m K) of tunnelling, which was calculated again with the walls' scattering added to the modes' widths. Of the heat in those grains, tunnelling aside, half is carried below 67 cm⁻¹ and nine tenths below 297, and the lowest three branches carry 54%. With tunnelling, the conductivity within such a grain is 1.23 W/(m K) along a, 1.03 along b and 1.20 along c. Tunnelling isn't calculated again for the mean values without four-phonon scattering and with one isotope of each element, but is held at 0.53 W/(m K).", "By the fitted force constants, the lowest optical mode at Γ is 80 cm⁻¹, with 75% of its kinetic energy on O (44% on O1 and 30% on O2) and 25% on Ba; and the lowest mode of the waves that double the cell, at q = (1/2, 1/2, 0), is 44 cm⁻¹, with 56% of its kinetic energy on Ba, 25% on O (17% on O2) and 18% on La. A mode can be low because its atoms are heavy, so these shares needn't show which atom is held most loosely.", "At 600 K its phonons are strongly damped. Heat then also shifts their frequencies, which is left out, and can change the value by a third or more.", "A separate calculation of its harmonic spectrum, by frozen waves, found no imaginary mode at its own wavevectors.", "The remaining notes are on the crystal's structure and ground state.", "The lowest calculated mixture of competing phases rests on the fitted energy of W, with which that metal's compounds are usually off by 0.1 eV for each of its atoms, and seldom by over 0.3. Alloys and other metal-rich compounds of W are left out in r²SCAN+U, and one of them might lower the mixture."]}, "run_times": {"this_property": ["Drawing of randomly displaced supercells: 2 s on 4 vCPUs (AMD EPYC).", "r²SCAN+U single point, 73 runs (spin-polarised): from 31 s (60 atoms, 2×2×2 k-mesh) to 4.4 min (100 atoms, 12 k-points) on 16 vCPUs (AMD EPYC), summing to 1.9 h.", "r²SCAN+U single point (60 atoms, 2×2×2 k-mesh, spin-polarised): 5.0 min on 16 vCPUs (AMD EPYC).", "PBEsol+U single point, 4 runs (20 atoms, spin-polarised): from 9 s (18 k-points, light settings) to 25 s (36 k-points) on 4 vCPUs (AMD EPYC), summing to 70 s.", "PBEsol+U single point (20 atoms, 108 k-points, spin-polarised): 15 s on 16 vCPUs (AMD EPYC).", "PBEsol+U search for the lowest filling of the orbitals, 2 runs (20 atoms, 8 k-points, spin-polarised, light settings): 19 to 75 s each on 4 vCPUs (AMD EPYC).", "PBEsol+U relaxation (20 atoms, 36 k-points, spin-polarised, 8 steps): 18 s on 16 vCPUs (AMD EPYC).", "PBEsol+U single point with band energies, 2 runs (20 atoms, 108 k-points, spin-polarised): 23 s (bands at 58 k-points) and 42 s (bands at 145 k-points) on 16 vCPUs (AMD EPYC).", "PBEsol+U DFPT permittivity and Born charges with their ground state (20 atoms, 60 k-points, further k-points of its own for the field's response, spin-polarised): 78 s on 16 vCPUs (AMD EPYC).", "phono3py and FourPhonon, phonon Boltzmann transport with three-phonon scattering and randomly sampled four-phonon processes, after a fit of force constants to given forces (10 atoms, 810 three-phonon q-points): 4.4 min on 16 vCPUs (AMD EPYC).", "Together these used 35 vCPU-hours."]}}